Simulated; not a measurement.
{"formula": "BaMg3TiN4", "space_group": "Cm", "property": "Seebeck coefficient against doping and temperature", "of": {"carriers": "electrons"}, "method": {"name": "Boltzmann equation at a constant relaxation time, on r²SCAN's bands with spin–orbit coupling", "program": "The DFT code and BoltzTraP2 26.3.1", "known_error": "In our only tests with gaps over 1 eV in r²SCAN, on three oxides and TiCoSb, whose gaps reach 2.2 eV, it fell short of all 14 measured coefficients, typically by a third."}, "notes": ["BoltzTraP2 interpolated the bands from 393 k-points that symmetry leaves distinct, and misses further points near the edges by about 1 meV.", "Each mass is that of one parabolic band with as many electrons and the same conductivity or Seebeck coefficient.", "The values without an axis are for grains of all orientations side by side. In so low a symmetry the axes are the conductivity's principal ones, which are found anew at each doping and temperature.", "While one sign of carrier conducts, the coefficient depends on how the relaxation time changes with energy, and not on its length. The second set of values has scattering in proportion to the density of states, which in doped crystals missed measurements by more, nearly always falling short, and sometimes had the wrong sign.", "Doping only moves the Fermi level in the static crystal's bands, which is crude at 10²¹ per cm³. Phonon drag and polarons are left out, and whether the crystal can be so doped or so heated isn't calculated.", "The remaining notes are on the crystal's structure and ground state.", "The gap in r²SCAN is typically 20 to 30% too narrow, by our tests."], "caution": "Some of these results are doubtful; see the notes after them.", "structure": {"cell": {"a": 11.807, "b": 3.516, "c": 8.434, "beta": 134.28}, "sites": [["Ba", "2a", 0, 0, 0], ["Mg", "2a", 0.1848, 0, 0.5553], ["Mg", "2a", 0.3748, 0, 0.1948], ["Mg", "2a", 0.651, 0, 0.8303], ["Ti", "2a", 0.8204, 0, 0.4572], ["N", "2a", 0.2541, 0, 0.8546], ["N", "2a", 0.4044, 0, 0.6183], ["N", "2a", 0.62, 0, 0.3696], ["N", "2a", 0.7781, 0, 0.1967]], "relaxed_in": "r²SCAN", "starting_structure": "a calculated one, made by putting other elements into a structure from the Materials Project or the Crystallography Open Database and relaxing it with the learned potential PET-OMat"}, "values": {"net_doping_per_cm3": [1e+18, 1e+19, 1e+20, 1e+21], "seebeck_coefficient_microvolt_per_K": {"300 K": [-665, -467, -273, -102], "600 K": [-746, -548, -350, -160], "900 K": [-788, -589, -391, -197]}, "seebeck_coefficient_with_scattering_by_density_of_states_microvolt_per_K": {"300 K": [-596, -399, -213, -73], "600 K": [-700, -502, -307, -130], "900 K": [-750, -552, -355, -165]}, "seebeck_coefficient_by_axis_microvolt_per_K": {"best conducting": {"300 K": [-678, -480, -287, -114], "600 K": [-761, -563, -365, -173], "900 K": [-800, -601, -403, -207]}, "second": {"300 K": [-664, -466, -272, -96], "600 K": [-735, -537, -339, -145], "900 K": [-772, -574, -375, -179]}, "third": {"300 K": [-636, -438, -243, -73], "600 K": [-718, -520, -324, -143], "900 K": [-773, -575, -378, -191]}}, "conductivity_over_relaxation_time_1e18_per_ohm_m_s": {"300 K": [0.018, 0.18, 1.8, 16], "600 K": [0.016, 0.16, 1.6, 15], "900 K": [0.014, 0.14, 1.4, 13]}, "conductivity_over_relaxation_time_by_axis_1e18_per_ohm_m_s": {"best conducting": {"300 K": [0.025, 0.25, 2.5, 26], "600 K": [0.025, 0.25, 2.5, 25], "900 K": [0.024, 0.24, 2.4, 23]}, "second": {"300 K": [0.018, 0.18, 1.8, 17], "600 K": [0.016, 0.16, 1.5, 14], "900 K": [0.013, 0.13, 1.3, 12]}, "third": {"300 K": [0.011, 0.1, 1.0, 6.8], "600 K": [0.0072, 0.072, 0.7, 5.7], "900 K": [0.0058, 0.058, 0.57, 5.1]}}, "fermi_level_above_the_conduction_band_bottom_eV": {"300 K": [-0.13, -0.07, -0.01, 0.09], "600 K": [-0.32, -0.2, -0.08, 0.06], "900 K": [-0.54, -0.36, -0.18, 0.02]}, "conductivity_mass_in_electron_masses": {"300 K": [1.6, 1.6, 1.6, 1.7], "600 K": [1.8, 1.8, 1.8, 1.9], "900 K": [2.0, 2.0, 2.0, 2.1]}, "seebeck_mass_in_electron_masses": {"300 K": [3.8, 3.8, 3.8, 3.7], "600 K": [3.5, 3.5, 3.5, 3.4], "900 K": [3.3, 3.3, 3.2, 3.1]}, "highest_power_factor_over_relaxation_time_1e10_W_per_m_K2_s": {"300 K": 19, "600 K": 38, "900 K": 51}, "doping_at_that_power_factor_per_cm3": {"300 K": 5e+20, "600 K": 9e+20, "900 K": 1e+21}, "seebeck_coefficient_at_that_power_factor_microvolt_per_K": {"300 K": -152, "600 K": -169, "900 K": -197}, "gap_of_these_bands_eV": 2.64}, "ground_state": {"method": "r²SCAN", "program": "dft", "energy_above_hull_meV_per_atom": 0, "magnetic_order": "none"}, "notes_on_the_results": {"notes": ["The bands have a gap of 2.64 eV, against a gap of 2.65 eV without spin–orbit coupling.", "Within 0.3 eV of their bottom, the conduction bands have minima at a point near k = (0.31, 0.45, 0.09) (4 valleys, in one spin–orbit branch), at the zone-boundary point k = (0.5, 0.5, 0) (2 valleys, in one spin–orbit branch, 0.01 eV higher), at a point near k = (0.89, 0, −0.06) (2 valleys, 0.03 eV higher) and at the zone-boundary point k = (1, 0, 0) (one valley, 0.17 eV higher). Here k is in the reciprocal axes of the conventional cell. Valleys with a barrier of under 15 meV between them count as one. Where the coupling parts the spins, a valley that is named for a point may lie beside it.", "The highest power factor is sought among the dopings of 10¹⁷ to 10²¹ per cm³ that give the coefficient the carriers' own sign, and leave the Fermi level within 0.5 eV of the gap. At 900 K it is still rising at one of those limits."]}, "run_times": {"this_property": ["r²SCAN+SOC single point with band energies, 3 runs (9 atoms, 81 k-points): from 9 s (bands at 29 k-points) to 33 s (bands at 300 k-points) on 16 vCPUs (AMD EPYC), summing to 56 s.", "BoltzTraP2, band interpolation and Boltzmann transport (9 atoms, 18 bands, 393 irreducible k-points): 13 s on 4 vCPUs (AMD EPYC).", "BoltzTraP2, band interpolation and search for valleys (9 atoms, 18 bands, 393 irreducible k-points): 9 s on 4 vCPUs (AMD EPYC).", "Together these used 16 vCPU-minutes."]}}